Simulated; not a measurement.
{"formula": "Ca5Nb4O15", "space_group": "P-3m1", "property": "refractive index and optical absorption", "method": {"name": "r²SCAN by independent particles, moved to HSE06's gap, without excitons, local fields, phonons or spin–orbit coupling", "program": "dft", "known_error": "In our tests on 54 crystals with direct gaps over 1.2 eV, it missed the refractive index measured below the gap by 3% on average, while Abbe numbers were about a quarter too high, and absorption near the edge was often only half the measured."}, "notes": ["The onsets share the error of HSE06's gap. In our tests on 35 oxides of early transition metals to which it gave over 4 eV, HSE06's gap was always wider than the measured one, mostly an edge of absorption, by 1.0 eV on average.", "The remaining notes are on the crystal's structure and ground state.", "In a wide-gap oxide of Ti, V, Nb, Ta, Mo or W, the gap in r²SCAN is typically 0 to 15% below the measured edge of absorption, by our tests."], "values": {"refractive_index_at_long_wavelengths": 2.11, "electronic_permittivity": 4.47, "refractive_index_at_589_nm": 2.17, "refractive_index_at_589_nm_by_polarisation": {"across c": 2.2, "along c": 2.11}, "birefringence_at_long_wavelengths": 0.083, "birefringence_at_589_nm": 0.091, "abbe_number": 26, "onset_of_direct_absorption_at_1_per_μm_eV": 4.69, "onset_above_band_gap_eV": 0.65, "onset_of_direct_absorption_at_10_per_μm_eV": 4.8, "direct_absorption_at_589_nm_per_μm": 0, "efficiency_of_an_ideal_solar_cell_0.5_μm_thick_by_direct_absorption_percent": 0.0}, "structure": {"cell": {"a": 5.576, "c": 11.302}, "sites": [["Ca", "1a", 0, 0, 0], ["Ca", "2d", "1/3", "2/3", 0.2349], ["Ca", "2d", "1/3", "2/3", 0.549], ["Nb", "2c", 0, 0, 0.3218], ["Nb", "2d", "1/3", "2/3", 0.894], ["O", "3e", 0.5, 0, 0], ["O", "6i", 0.1629, 0.8371, 0.8048], ["O", "6i", 0.1727, 0.8273, 0.3948]], "relaxed_in": "r²SCAN", "starting_structure": "a guess, made by putting other elements into another crystal's structure, and relaxing or resizing it with learned potentials"}, "ground_state": {"method": "r²SCAN", "program": "dft", "energy_above_hull_meV_per_atom": 94, "magnetic_order": "none"}, "notes_on_the_results": {"notes": ["Every transition is moved up by 0.93 eV, which makes the least direct gap 4.12 eV, as in HSE06. The band gap in HSE06 is 4.04 eV, and without phonons nothing is absorbed between the two.", "The transition across r²SCAN's least direct gap, at A, is forbidden or nearly so: its Kane energy 2|p|²/m is under 0.01 eV. The first transition at that point whose mean Kane energy is 1 eV or more lies 0.63 eV higher.", "Direct absorption that is under 1 per μm, but can still matter in a thick piece, begins at the least direct gap of 4.12 eV.", "The polarisations' onsets lie close together: their spread, from where one reaches 1 per μm to where all do, is 0.05 eV.", "Up to 11 eV, the mean ε₂, smoothed, has peaks of 8.3 at 6.6 eV and 6.3 at 9.1 eV."]}, "run_times": {"this_property": ["HSE06 single point with band energies (24 atoms, 36 k-points, bands at 1 k-point): 31 s on 16 vCPUs (AMD EPYC).", "r²SCAN single point with independent-particle optics, 2 runs (24 atoms, 75 k-points): 15 s (1 k-point for the optics, 82 empty bands) and 9.6 min (113 empty bands) on 4 vCPUs (AMD EPYC).", "Together these used 48 vCPU-minutes."]}}